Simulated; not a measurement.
{"material": "amorphous SiO₂/largely crystalline HfO₂ with an oxide layer of 75% Pm and 25% W", "family": "dipole layers between amorphous silica and largely crystalline hafnia", "design": {"dopant": "W", "codopant": "Pm", "share": 75}, "added_cations_1e14_per_cm2": {"Pm": 5.44, "W": 1.81}, "method": "Learned potentials made this structure. NEP89 quenched the two films, and PET-MAD relaxed them, and then, with every mass set to 25 u, melted the middle of the stack at 5000 K, held it at 3200 K for 4.5 ps, cooled it to 1400 K in 9 ps and then to 100 K, and relaxed it. r²SCAN in our DFT code at 500 eV (PAW, Γ point, dipole correction) then relaxed it for up to 12 steps, towards 0.12 eV/Å. Atoms tagged 0 stayed where the potentials put them, and those tagged 2 moved as one body. The undoped stacks' and crystalline oxides' values were calculated beforehand in our DFT code, with the same PAW files. A threshold shift is the vacuum step of a blank, which is the same stack with a layer of HfO₂, less this stack's. The learned potential is poor for open 4f shells, so it melted La in place of Pm, and only the DFT relaxation tells the two apart. There Pm is trivalent, with its 4f electrons held in the core, so their levels are left out of the gap.", "check_against_measurements": "This method missed its check: for six elements, differences between mean shifts were 0.32 V off, where 0.25 was allowed and predicting no change gives 0.44. That supports a large change's direction, and not its size. The other quantities are unchecked. No measured shift was compared for Pm. No measured shift was compared for W.", "limits": "There is no silicon channel, gate metal or fixed charge, and the layer was put at the interface by hand. The potentials have no explicit long-range electrostatics. PET-MAD's energies favour large dipoles more than r²SCAN's do, so it probably exaggerates differences between layers. The slab's free faces can set its gap. The melt's height is fixed by an assumed volume for each oxide, which the added thickness mostly repeats.", "note": "This is one small glass. Its step scatters from glass to glass by 0.6 to 1.2 V, depending on the layer, so only the mean of many is a prediction. A state's shares are as our DFT code divides it among the atoms, and another division would give other shares.", "caution": "Some of these results are doubtful; see the notes after them.", "zero_of_the_shifts": "The blank only adds HfO₂ to HfO₂, which should shift nothing, yet its vacuum step lies 0.26 ± 0.05 V from that of the stack with no layer, for an unknown cause. So the zero of these shifts is unsure by about that much, and those from the blank were mostly more negative than the measured ones.", "threshold_shift_of_all_cells_V": {"mean": -0.418, "standard_error": 0.075, "cells": 128, "mean_from_the_stack_with_no_layer": -0.153}, "r2SCAN": {"vacuum_step_hafnia_less_silica_eV": -0.641, "slab_gap_eV": 2.833, "highest_filled_state_shares": {"O": 0.95, "Si": 0.02, "Hf": 0.0, "Pm": 0.03, "W": 0.0}, "lowest_empty_state_shares": {"O": 0.41, "Si": 0.0, "Hf": 0.03, "Pm": 0.05, "W": 0.51}, "threshold_shift_V": -1.061, "largest_force_left_eV_per_angstrom": 1.023, "dopants": {"Pm": {"effective_coordination_number": 4.68, "oxygen_bond_angstrom": 2.349, "share_of_its_oxygens_on_Si": 0.35, "share_of_its_oxygens_on_Hf": 0.48}, "W": {"effective_coordination_number": 4.07, "oxygen_bond_angstrom": 1.821, "share_of_its_oxygens_on_Si": 0.22, "share_of_its_oxygens_on_Hf": 0.33}}, "Si_O_Si_bridges": 44, "oxygens_on_one_Si": 8, "O_O_bonds": 0}, "structure_from_the_learned_potentials": {"cell_angstrom": [10.5, 10.5, 30.0], "elements": "O O O O O Si Si Si Si O Si Si O O O O O O O O Si Si O O Si Si O O O O Si O O Si Si O O Si O O Si Si Si Si O Si O O O O O O Si Si O O O Si O O O O O Si O O O O O Si O O Hf O Hf Hf Hf Hf O O O O O O O O O O O Hf O O O O O O O O O O O O O O Hf Hf Hf O O O O O Hf Hf Hf O O O O O Hf Hf Hf Hf Hf Hf O Hf O Hf Hf O O O O O Hf Hf O O Hf O O O O Pm O O O O O O Pm W O W Pm O Pm O O O Pm Pm O O O", "tags": "01101001111001001110010101100011110000111111101110000111000000000011100122111121112121122122212112121221121221212121121212212222112211112122211211111111111111111111111", "positions_angstrom": [[1.5, 6.109, 8.713], [0.584, 3.519, 10.022], [3.92, 10.292, 17.588], [9.453, 1.032, 5.386], [7.585, 6.25, 12.571], [4.208, 8.184, 6.392], [9.647, 2.476, 6.181], [10.042, 4.543, 10.708], [2.736, 6.676, 13.819], [3.919, 9.377, 10.796], [7.286, 4.357, 9.68], [3.072, 6.487, 8.58], [7.533, 4.379, 8.083], [0.107, 4.882, 12.234], [8.498, 3.562, 5.768], [2.8, 2.696, 7.706], [2.227, 1.44, 9.995], [2.284, 5.044, 13.796], [5.621, 7.583, 11.628], [9.347, 2.106, 7.744], [7.524, 4.675, 6.496], [1.232, 3.998, 13.121], [7.769, 8.031, 7.825], [0.121, 1.46, 11.591], [6.704, 9.218, 7.855], [0.182, 6.956, 9.032], [6.914, 2.622, 12.802], [3.265, 4.152, 5.621], [8.193, 6.123, 6.112], [9.105, 8.671, 5.585], [1.279, 2.338, 10.908], [4.747, 3.574, 12.112], [9.127, 0.09, 9.852], [5.848, 2.527, 11.557], [9.963, 10.041, 5.898], [0.976, 9.902, 5.378], [5.645, 8.907, 6.67], [2.952, 1.328, 8.57], [5.554, 0.93, 11.196], [8.777, 0.496, 13.375], [7.087, 7.0, 11.233], [4.067, 7.803, 11.196], [9.505, 9.181, 10.569], [10.233, 0.427, 12.777], [9.852, 5.983, 10.007], [2.338, 2.895, 6.149], [10.228, 9.435, 12.02], [3.685, 6.756, 10.034], [6.877, 5.897, 10.06], [3.351, 7.867, 7.745], [0.69, 3.065, 6.017], [9.98, 10.101, 7.52], [4.397, 5.188, 6.26], [5.014, 10.373, 10.079], [6.004, 9.288, 9.342], [0.879, 0.477, 13.932], [5.934, 4.643, 6.056], [2.359, 10.478, 5.994], [3.961, 5.355, 7.828], [3.424, 9.337, 5.572], [2.252, 0.192, 7.626], [2.692, 1.472, 5.399], [4.458, 0.77, 8.834], [8.807, 7.499, 6.718], [10.143, 7.243, 7.582], [4.354, 6.725, 5.645], [3.052, 7.383, 12.384], [8.578, 3.926, 10.584], [6.275, 3.177, 10.09], [9.003, 0.622, 8.302], [7.481, 0.161, 7.872], [4.135, 6.557, 14.62], [4.047, 5.014, 24.193], [5.197, 3.263, 24.618], [2.089, 10.46, 18.563], [2.487, 3.051, 19.392], [7.529, 7.036, 19.418], [7.584, 2.965, 19.279], [10.447, 3.272, 24.622], [6.312, 8.365, 18.379], [1.288, 6.748, 20.935], [6.428, 3.198, 20.969], [2.755, 3.27, 24.568], [0.388, 3.053, 14.077], [5.518, 5.014, 22.804], [6.895, 0.398, 17.162], [1.416, 7.386, 14.402], [5.517, 8.516, 22.801], [10.444, 10.272, 24.616], [7.1, 10.199, 19.051], [8.002, 10.27, 24.567], [8.044, 8.52, 22.61], [5.518, 1.517, 22.799], [3.96, 3.395, 20.713], [2.752, 10.267, 24.564], [0.569, 10.293, 20.94], [5.241, 0.194, 15.292], [2.796, 1.522, 22.609], [1.51, 4.79, 18.982], [2.795, 8.521, 22.604], [8.523, 8.842, 19.634], [5.194, 10.266, 24.614], [5.192, 6.764, 24.616], [9.277, 3.575, 20.094], [5.297, 4.975, 20.518], [1.383, 10.272, 23.091], [10.274, 1.59, 20.546], [8.046, 5.018, 22.612], [10.443, 6.769, 24.618], [8.014, 4.96, 15.076], [8.001, 6.773, 24.567], [2.93, 7.168, 17.091], [6.636, 3.266, 23.092], [4.887, 1.518, 20.758], [1.386, 3.273, 23.093], [3.193, 1.04, 19.91], [9.228, 6.541, 20.394], [8.047, 1.522, 22.611], [1.084, 3.221, 21.032], [8.004, 3.27, 24.568], [2.439, 6.815, 18.995], [4.045, 8.515, 24.19], [9.295, 8.519, 24.195], [0.111, 5.102, 20.471], [6.632, 6.766, 23.092], [9.298, 5.019, 24.196], [2.751, 6.771, 24.56], [4.05, 1.516, 24.192], [0.463, 7.092, 18.502], [5.039, 1.379, 16.933], [6.634, 10.268, 23.092], [0.267, 8.521, 22.805], [9.208, 8.06, 15.136], [8.535, 1.155, 19.576], [0.224, 9.627, 18.403], [4.073, 5.611, 19.126], [9.299, 1.521, 24.196], [0.028, 8.427, 20.052], [0.268, 1.525, 22.805], [2.796, 5.016, 22.607], [1.381, 6.77, 23.088], [5.408, 3.121, 15.676], [6.274, 6.704, 20.939], [0.266, 5.02, 22.803], [8.233, 8.187, 10.929], [3.62, 4.688, 16.464], [9.651, 1.642, 16.06], [3.706, 2.819, 17.819], [7.795, 3.351, 17.284], [1.793, 2.957, 16.152], [0.185, 8.371, 9.803], [6.156, 10.415, 20.855], [9.667, 7.233, 13.313], [0.792, 1.642, 15.489], [0.952, 1.739, 18.924], [7.436, 5.071, 16.736], [0.457, 8.292, 16.485], [5.881, 1.686, 18.962], [5.895, 4.73, 13.615], [5.827, 5.842, 16.5], [1.538, 0.239, 16.45], [6.779, 4.961, 19.046], [7.379, 1.368, 14.798], [4.934, 8.545, 16.423], [2.383, 8.723, 19.52], [8.42, 6.32, 17.537], [2.08, 3.1, 12.077]]}, "structure_after_r2SCAN": {"cell_angstrom": [10.5, 10.5, 30.0], "elements": "O O O O O Si Si Si Si O Si Si O O O O O O O O Si Si O O Si Si O O O O Si O O Si Si O O Si O O Si Si Si Si O Si O O O O O O Si Si O O O Si O O O O O Si O O O O O Si O O Hf O Hf Hf Hf Hf O O O O O O O O O O O Hf O O O O O O O O O O O O O O Hf Hf Hf O O O O O Hf Hf Hf O O O O O Hf Hf Hf Hf Hf Hf O Hf O Hf Hf O O O O O Hf Hf O O Hf O O O O Pm O O O O O O Pm W O W Pm O Pm O O O Pm Pm O O O", "tags": "01101001111001001110010101100011110000111111101110000111000000000011100122111121112121122122212112121221121221212121121212212222112211112122211211111111111111111111111", "positions_angstrom": [[1.5, 6.109, 8.713], [0.394, 3.275, 9.962], [4.424, 11.047, 17.627], [9.453, 1.032, 5.386], [7.672, 6.38, 12.622], [4.208, 8.184, 6.392], [9.647, 2.476, 6.181], [9.879, 4.384, 10.555], [2.688, 6.695, 13.751], [3.965, 9.43, 10.82], [7.158, 4.373, 9.662], [3.072, 6.487, 8.58], [7.533, 4.379, 8.083], [-0.145, 4.764, 12.066], [8.498, 3.562, 5.768], [2.8, 2.696, 7.706], [2.217, 1.383, 9.981], [1.856, 5.326, 13.45], [5.604, 7.559, 11.675], [9.347, 2.106, 7.744], [7.524, 4.675, 6.496], [1.084, 4.047, 12.906], [7.769, 8.031, 7.825], [0.254, 1.255, 11.7], [6.704, 9.218, 7.855], [0.136, 6.887, 9.036], [6.928, 2.842, 12.816], [3.265, 4.152, 5.621], [8.193, 6.123, 6.112], [9.105, 8.671, 5.585], [1.222, 2.226, 10.89], [4.688, 3.646, 12.269], [9.184, 0.058, 9.85], [5.782, 2.641, 11.64], [9.963, 10.041, 5.898], [0.976, 9.902, 5.378], [5.645, 8.907, 6.67], [2.952, 1.328, 8.57], [5.555, 1.033, 11.206], [8.78, 0.665, 13.461], [7.102, 7.038, 11.269], [4.07, 7.854, 11.208], [9.473, 9.148, 10.642], [10.243, 0.342, 12.95], [9.753, 5.785, 9.778], [2.338, 2.895, 6.149], [10.084, 9.347, 12.167], [3.671, 6.804, 10.042], [6.86, 5.916, 10.108], [3.351, 7.867, 7.745], [0.69, 3.065, 6.017], [9.98, 10.101, 7.52], [4.397, 5.188, 6.26], [5.046, 10.432, 10.103], [6.005, 9.323, 9.341], [0.837, 0.394, 14.16], [5.934, 4.643, 6.056], [2.359, 10.478, 5.994], [3.961, 5.355, 7.828], [3.424, 9.337, 5.572], [2.252, 0.192, 7.626], [2.692, 1.472, 5.399], [4.458, 0.77, 8.834], [8.807, 7.499, 6.718], [10.143, 7.243, 7.582], [4.354, 6.725, 5.645], [3.041, 7.548, 12.413], [8.417, 3.785, 10.496], [6.053, 3.304, 10.126], [9.003, 0.622, 8.302], [7.481, 0.161, 7.872], [4.082, 6.206, 14.406], [4.624, 5.75, 24.139], [5.774, 3.999, 24.564], [2.508, 11.195, 18.498], [2.93, 3.796, 19.332], [8.012, 7.683, 19.27], [8.068, 3.692, 19.241], [11.024, 4.009, 24.568], [6.753, 9.062, 18.376], [1.753, 7.494, 20.839], [6.92, 3.954, 20.933], [3.332, 4.007, 24.514], [0.339, 3.06, 13.918], [6.095, 5.75, 22.75], [7.267, 0.992, 17.121], [1.598, 7.536, 14.614], [6.094, 9.252, 22.747], [11.021, 11.008, 24.563], [7.584, 10.907, 19.041], [8.579, 11.006, 24.513], [8.621, 9.256, 22.556], [6.096, 2.253, 22.745], [4.44, 4.109, 20.631], [3.33, 11.004, 24.51], [1.002, 11.009, 20.853], [5.65, 1.124, 15.271], [3.374, 2.259, 22.555], [1.936, 5.549, 18.967], [3.372, 9.257, 22.551], [8.968, 9.519, 19.541], [5.772, 11.002, 24.56], [5.769, 7.5, 24.562], [9.748, 4.286, 20.093], [5.751, 5.695, 20.471], [1.96, 11.008, 23.037], [10.736, 2.318, 20.514], [8.623, 5.754, 22.558], [11.02, 7.505, 24.564], [8.542, 5.522, 14.984], [8.578, 7.509, 24.513], [3.668, 7.981, 17.052], [7.213, 4.003, 23.038], [5.333, 2.248, 20.733], [1.963, 4.009, 23.039], [3.652, 1.791, 19.844], [9.742, 7.233, 20.177], [8.624, 2.258, 22.557], [1.592, 3.932, 20.993], [8.582, 4.006, 24.515], [2.865, 7.6, 18.896], [4.622, 9.252, 24.136], [9.873, 9.255, 24.141], [0.594, 5.803, 20.495], [7.209, 7.502, 23.039], [9.876, 5.755, 24.142], [3.328, 7.507, 24.506], [4.628, 2.252, 24.139], [1.005, 7.904, 18.244], [5.458, 2.165, 16.97], [7.211, 11.004, 23.038], [0.844, 9.257, 22.751], [9.493, 8.493, 15.2], [8.996, 1.868, 19.528], [0.645, 10.38, 18.286], [4.473, 6.306, 19.082], [9.876, 2.258, 24.142], [0.482, 9.165, 19.892], [0.846, 2.261, 22.751], [3.373, 5.752, 22.553], [1.958, 7.506, 23.035], [6.102, 4.082, 15.819], [6.851, 7.376, 20.864], [0.844, 5.756, 22.749], [8.14, 8.236, 10.824], [4.319, 5.638, 16.728], [9.993, 1.929, 16.251], [4.045, 3.558, 17.669], [8.33, 3.995, 17.26], [1.968, 3.43, 15.933], [0.125, 8.234, 9.929], [6.639, 11.155, 20.813], [9.762, 7.176, 13.673], [1.05, 2.021, 15.461], [1.399, 2.474, 18.882], [7.798, 5.641, 16.589], [0.843, 9.084, 16.245], [6.342, 2.453, 18.922], [5.942, 4.909, 13.571], [6.326, 6.737, 16.292], [2.099, 0.745, 16.367], [7.09, 5.61, 18.895], [7.804, 1.936, 14.867], [5.512, 9.428, 16.534], [2.799, 9.484, 19.478], [8.803, 6.842, 17.43], [2.011, 3.158, 11.934]]}, "notes_on_the_results": {"known_limit": "Where our DFT code holds a lanthanide's 4f shell in the core, it uses pslibrary's PAW files with an added f projector. That projector was set by agreement with VASP, so a repeat in VASP isn't wholly independent. "}, "run_times": ["melt and quench of 2 cells with the learned potential PET-MAD, 64 runs (167 atoms): 3,200 to 5,192 s each on 4 vCPUs (AMD EPYC, Intel Xeon).", "r²SCAN relaxation in our DFT code, 128 runs (167 atoms): 168 to 844 s each on 16 vCPUs (AMD EPYC, Intel Xeon).", "HSE06 single point in our DFT code, 4 runs (167 atoms): 476 to 1,114 s each on 16 vCPUs (AMD EPYC, Intel Xeon)."]}